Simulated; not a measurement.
{"formula": "Ce2Ru3Al15", "space_group": "P6_3/mcm", "property": "a calculation that gave no result", "of": {"calculation": "relaxation and ground state"}, "method": {"name": "r²SCAN", "program": "dft"}, "structure": {"cell": {"a": 13.122, "c": 9.096}, "sites": [["Ce", "2a", 0, 0, 0.25], ["Ce", "6g", 0.3948, 0, 0.25], ["Ru", "12i", 0.2035, 0.407, 0], ["Al", "12i", 0.4089, 0.8178, 0], ["Al", "12j", 0.1201, 0.8333, 0.25], ["Al", "12j", 0.2469, 0.7231, 0.25], ["Al", "12k", 0.2026, 0, 0.0268], ["Al", "12k", 0.3828, 0, 0.6024]], "relaxed_in": null, "starting_structure": "a measured one from the Crystallography Open Database"}, "notes_on_the_results": {"notes": ["It was stopped before it finished."]}, "run_times": {"relaxation_and_ground_state": ["The learned potential PET-MAD, first guess at the structure, which DFT may not use (80 atoms): 16 s on 4 vCPUs (AMD EPYC).", "r²SCAN single point, 6 runs (80 atoms, spin-polarised): from 2.1 min (12 k-points) to 68 min (45 k-points, light settings) on 16 vCPUs, summing to 2.5 h.", "r²SCAN single point, 24 runs (spin-polarised): from 6.7 min (80 atoms, 45 k-points, light settings) to 2.5 h (160 atoms, 40 k-points, light settings) on 32 vCPUs, summing to 19 h.", "r²SCAN relaxation (80 atoms, 36 k-points, spin-polarised, 5 steps): 20 min on 16 vCPUs (Intel Xeon).", "r²SCAN single point, with its SCF unconverged, 18 runs (spin-polarised, light settings): from 10 min (80 atoms, 80 k-points) to 54 min (160 atoms, 3×3×3 k-mesh) on 16 vCPUs, summing to 8.9 h.", "r²SCAN single point, with its SCF unconverged, 2 runs (160 atoms, 40 k-points, spin-polarised, light settings): 14 to 93 min each on 32 vCPUs.", "r²SCAN single point (80 atoms, 45 k-points, light settings): 24 s on 16 vCPUs (Intel Xeon).", "r²SCAN single point, out of memory (160 atoms, 3×3×3 k-mesh, spin-polarised, light settings): 1 s on 32 vCPUs (Intel Xeon).", "Together these used 861 vCPU-hours."]}}